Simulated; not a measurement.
{"formula": "CuAlO2", "space_group": "P6_3/mmc", "property": "thermal expansion", "method": {"name": "the quasi-harmonic approximation to first order (Grüneisen's relation), by finite displacements in r²SCAN", "program": "The DFT code for the forces and stresses, with our own scripts for the phonons and their sums", "known_error": "In our test of r²SCAN on 31 insulators without moments, mostly simple and all bonded in three dimensions, the mean coefficient near 300 K was typically 9% from the measured one, and nine in ten were within 20%, while the seven whose axes were compared, all uniaxial, were typically 1 × 10⁻⁶/K off along an axis and 4 at worst, which a crystal that expands more may exceed."}, "notes": ["The phonons are frozen waves at 4 special wavevectors, in supercells of up to 32 atoms, with the crystal pulled and pushed by up to 0.8%.", "The modes and the stiffness are kept as at 0 K, so above 300 K a real crystal's coefficient usually rises further than these do.", "The full quasi-harmonic approximation, which lets the crystal soften as it swells and here, as a simplification, takes each frequency as a straight line in the strain, tends to overshoot in insulators.", "The listed modes are at the volume of 0 K, and their Grüneisen parameters are for pressure from all sides. A single mode's is less sure than a group's, above all at a low frequency.", "Left out are defects, melting and other changes of phase, and any anharmonicity beyond the modes' shift with strain.", "A mean coefficient is over the directions, and at one temperature unless a range is named. The bulk moduli are Reuss's bound. Those at 0 and 300 K are the static lattice's at those temperatures' volumes, so they have only the softening that comes from swelling. The modes are grouped by frequency, and their Grüneisen parameters are weighted by heat capacity. Those, the thermal pressures and any compliances are at the volume of 0 K with zero-point motion, and the mean coefficient is the thermal pressure over three times the modulus there.", "Wavevectors q are in the reciprocal axes of the conventional cell.", "The remaining notes are on the crystal's structure and ground state.", "r²SCAN puts Cu's and Ag's filled d levels too high, so such a compound's gap is typically 0.8 to 1.5 eV too narrow, and can close."], "values": {"mean_linear_expansion_at_300_K_1e-6_per_K": 6.3, "expansion_by_axis_at_300_K_1e-6_per_K": {"a": 8.5, "b": 8.5, "c": 2.1}, "thermal_pressure_by_axis_at_300_K_MPa_per_K": {"a": 3.5, "b": 3.5, "c": 2.7}, "compliances_at_0_K_per_TPa": {"S11 + S12": 2.75, "S13": -0.41, "S33": 1.85}, "mean_linear_expansion_by_temperature_1e-6_per_K": {"100 K": 1.8, "200 K": 4.5, "300 K": 6.3, "400 K": 7.4, "500 K": 8.0, "700 K": 8.6, "1000 K": 8.9, "1300 K": 9.1}, "mean_linear_expansion_from_300_to_1000_K_1e-6_per_K": 8.2, "fully_quasi_harmonic_expansion_at_300_K_1e-6_per_K": 6.5, "mean_gruneisen_parameter_at_300_K": 1.14, "mean_frequency_by_third_of_the_modes_cm-1": {"lowest": 169, "middle": 437, "highest": 640}, "gruneisen_parameter_by_third_of_the_modes": {"lowest": 0.9, "middle": 1.3, "highest": 1.4}, "part_of_mean_expansion_by_third_of_the_modes_1e-6_per_K": {"lowest": 2.2, "middle": 2.4, "highest": 1.8}, "thermal_pressure_at_300_K_MPa_per_K": 3.3, "zero_point_swelling_percent_of_volume": 0.89, "volume_at_300_K_Å3_per_atom": 10.01, "density_at_300_K_g_per_cm3": 5.08, "static_bulk_modulus_GPa": 181, "bulk_modulus_at_0_K_GPa": 176, "bulk_modulus_at_300_K_GPa": 174, "heat_capacity_at_constant_pressure_at_300_K_J_per_K_mol_atoms": 17.8, "specific_heat_at_300_K_J_per_g_K": 0.58, "calculated_wavevectors": [{"at": "A", "percent_of_zone": 6.2, "modes_as_cm-1_and_gruneisen_parameter": [[43, -1.5], [43, -1.5], [43, -1.5], [43, -1.5], [140, -0.5], [140, -0.5], [140, -0.5], [140, -0.5], [154, 1.3], [154, 1.3], [415, 1.3], [415, 1.3], [430, 1.13], [430, 1.13], [430, 1.13], [430, 1.13], [495, 1.89], [495, 1.89], [495, 1.89], [495, 1.89], [782, 1.1], [782, 1.1], [866, 0.99], [866, 0.99]]}, {"at": "q = (1/4, 0, 1/2)", "percent_of_zone": 37.5, "modes_as_cm-1_and_gruneisen_parameter": [[106, 1.2], [106, 1.2], [106, 0.4], [106, 0.4], [181, 0.85], [181, 0.85], [233, 0.69], [233, 0.69], [347, 1.27], [347, 1.27], [393, 1.04], [393, 1.04], [428, 1.23], [428, 1.23], [496, 1.64], [496, 1.64], [516, 1.79], [516, 1.79], [622, 1.3], [622, 1.3], [677, 1.27], [677, 1.27], [761, 1.01], [761, 1.01]]}, {"at": "L", "percent_of_zone": 18.8, "modes_as_cm-1_and_gruneisen_parameter": [[111, 2.4], [111, 2.4], [114, 0.6], [114, 0.6], [230, 0.97], [230, 0.97], [314, 0.83], [314, 0.83], [328, 0.59], [328, 0.59], [405, 1.55], [405, 1.55], [514, 1.76], [514, 1.76], [538, 1.7], [538, 1.7], [545, 1.53], [545, 1.53], [619, 1.16], [619, 1.16], [669, 1.1], [669, 1.1], [712, 1.15], [712, 1.15]]}, {"at": "q = (1/4, 1/4, 1/2)", "percent_of_zone": 37.5, "modes_as_cm-1_and_gruneisen_parameter": [[110, 1.8], [110, 1.8], [113, 1.0], [113, 1.0], [220, 1.0], [220, 1.0], [318, 0.85], [318, 0.85], [395, 0.86], [395, 0.86], [473, 1.77], [473, 1.77], [487, 1.75], [487, 1.75], [507, 0.86], [507, 0.86], [519, 1.81], [519, 1.81], [619, 1.34], [619, 1.34], [663, 1.24], [663, 1.24], [714, 1.1], [714, 1.1]]}]}, "measured": ["Measured on CuAlO2 (R-3m): bulk modulus 200 GPa (high-pressure X-ray diffraction).", "Measured on CuAlO2 (delafossite, R-3m): density 5.06 g/cm³.", "Measured on CuAlO2 (rhombohedral, R-3m): density 5.104 g/cm³ (X-ray).", "Measured on CuAlO2 (delafossite, R-3m): linear thermal expansion coefficient 11.2 10⁻⁶/K (along a, 298 to 1273 K).", "Measured on CuAlO2 (delafossite, R-3m): linear thermal expansion coefficient 11 10⁻⁶/K (along a).", "Measured on CuAlO2 (delafossite, R-3m): linear thermal expansion coefficient 4.1 10⁻⁶/K (along c, 298 to 1273 K).", "Measured on CuAlO2 (delafossite, R-3m): linear thermal expansion coefficient 4.1 10⁻⁶/K (along c).", "Measured: volume 9.99 Å³/atom (diffraction)."], "structure": {"cell": {"a": 2.845, "c": 11.295}, "sites": [["Cu", "2c", "1/3", "2/3", 0.25], ["Al", "2a", 0, 0, 0], ["O", "4f", "1/3", "2/3", 0.0853]], "relaxed_in": "r²SCAN", "starting_structure": "a measured one from the Crystallography Open Database"}, "ground_state": {"method": "r²SCAN", "program": "dft", "energy_above_hull_meV_per_atom": 0, "magnetic_order": "none"}, "notes_on_the_results": {"notes": ["As a check, a set that samples the zone more coarsely (2 special wavevectors, in supercells of up to 32 atoms) gives a mean coefficient of 6.5 × 10⁻⁶/K and a mean Grüneisen parameter of 1.16, both at 300 K. Along an axis the two sets' coefficients differ by up to 0.2 × 10⁻⁶/K. Both sets were chosen by the learned potentials PET-OMAD and PET-MAD, which give 7.0 and 6.7 × 10⁻⁶/K for the mean coefficient at 300 K, on structures that the potentials relaxed and DFT didn't.", "In the coarser set of wavevectors, the Grüneisen parameters of the groups of modes differ by up to 0.06, and their mean frequencies by up to 3%.", "Modes with a negative Grüneisen parameter cancel 2% of what the rest adds to the mean coefficient. In the coarser set that share is 0%.", "In DFT the crystal has no imaginary mode at the wavevectors that were calculated for these numbers, near the volume that zero-point motion gives it. It is stable throughout the zone in the learned potentials PET-OMAD, PET-MAD and PET-OMat, on structures that the potentials relaxed and DFT didn't.", "A separate calculation of its harmonic spectrum, by frozen waves, found no imaginary mode at its own wavevectors."]}, "run_times": {"this_property": ["The learned potential PET-OMAD, relaxation, and quasi-harmonic phonons in supercells (8-atom unit cell): 2.3 min on 4 vCPUs (AMD EPYC).", "The learned potential PET-MAD, relaxation, and quasi-harmonic phonons in supercells (8-atom unit cell): 2.5 min on 4 vCPUs (AMD EPYC).", "The learned potential PET-OMat, relaxation, and quasi-harmonic phonons in supercells (8-atom unit cell): 2.4 min on 4 vCPUs (AMD EPYC).", "r²SCAN single point, 12 runs (8 atoms, 363 k-points): 6 to 10 s each on 4 vCPUs (AMD EPYC), summing to 83 s.", "r²SCAN single point, 84 runs: from 10 s (16 atoms, 154 k-points) to 28 s (32 atoms, 80 k-points) on 16 vCPUs (AMD EPYC), summing to 26 min.", "Together these used 7.4 vCPU-hours."]}}